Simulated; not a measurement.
{"formula": "Ta2AlC", "space_group": "P6_3/mmc", "property": "the elastic constants, and the bulk, shear and Young's moduli", "method": {"name": "small strains, starting from the crystal as relaxed in revTPSS", "program": "VASP 6.6.1", "run_in": "revTPSS", "as_run": ["VASP strained the relaxed crystal, in revTPSS."], "in_general": "The cell is strained slightly along each independent direction, its atoms are relaxed, and the elastic constants are read from the stresses, in the ground state's own method and magnetic order. The moduli are Hill's means for a dense polycrystal at 0 K. They say how a perfect crystal gives at first, and nothing of when it yields or breaks. Our DFT code, VASP or ABINIT gives the forces and stresses, and our own scripts fit the constants to them. Outside our DFT code they also relax the atoms, and they correct VASP's stress for its cutoff."}, "notes": ["VASP strained the relaxed crystal, in revTPSS."], "values": {"bulk_modulus_in_GPa": 207, "shear_modulus_in_GPa": 132, "Young's_modulus_in_GPa": 326}, "structure": {"cell": {"a": 3.067, "c": 13.882}, "sites": [["Ta", "4f", "1/3", "2/3", 0.5901], ["Al", "2c", "1/3", "2/3", 0.25], ["C", "2a", 0, 0, 0]], "relaxed_in": "revTPSS", "starting_structure": "a calculated one from the Materials Project"}, "notes_on_the_results": {"notes": ["Elastic constants in GPa (atoms relaxed under strains of about 2%, x along a and y in the plane of a and b): C₁₁ = 361, C₁₂ = 123, C₁₃ = 137, C₃₃ = 347, C₄₄ = 164.", "A polycrystal, by Hill's mean: bulk modulus 207 GPa, shear modulus 132 GPa, Young's modulus 326 GPa, Poisson's ratio 0.24."]}, "run_times": {"this_calculation": ["The learned potential PET-OMat, finite-difference Hessian to precondition DFT's relaxation, 4 runs (8 atoms): 10 to 11 s each on 4 vCPUs (AMD EPYC), summing to 43 s.", "VASP, revTPSS relaxation in a fixed cell for the elastic constants, 2 runs (8 atoms, 2,420 k-points, 3 steps): 4.1 to 5.2 min each on 16 vCPUs.", "VASP, revTPSS relaxation in a fixed cell for the elastic constants, 2 runs (8 atoms, 2,420 k-points, 3 steps): 15 to 19 min each on 32 vCPUs.", "Together these used 21 vCPU-hours."]}}